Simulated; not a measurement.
{"formula": "BaSr2MgSi2O8", "space_group": "P-3m1", "property": "spin–orbit splittings at the band edges", "method": {"name": "r²SCAN with spin–orbit coupling", "program": "dft", "known_error": "In our tests on 11 semiconductors with no atom heavier than tellurium, r²SCAN's split-off energies were typically 5% under the measured ones (in Carrier and Wei, arXiv:cond-mat/0403409), while its gaps are usually too narrow, and its spin splittings have had only one test against measurement (Sakano et al., arXiv:1205.3005)."}, "notes": ["The bands, and so the gap, were made self-consistent with spin–orbit coupling, with no atom moved.", "The crystal has an inversion, which with time reversal keeps every level twofold, so no band's spins are split.", "The remaining notes are on the crystal's structure and ground state.", "The gap in r²SCAN is typically 20 to 30% too narrow, by our tests."], "values": {"r²SCAN_gap_without_the_coupling_eV": 5.76, "r²SCAN_gap_with_the_coupling_eV": 5.76, "valence_top_at": "K", "conduction_bottom_at": "Γ", "valence_spin_splitting_meV": 0, "valence_spin_splitting_coefficient_α_eV_Å": 0, "conduction_spin_splitting_meV": 0, "conduction_spin_splitting_coefficient_α_eV_Å": 0}, "structure": {"cell": {"a": 5.495, "c": 7.02}, "sites": [["Ba", "1a", 0, 0, 0], ["Sr", "2d", "1/3", "2/3", 0.338], ["Mg", "1b", 0, 0, 0.5], ["Si", "2d", "1/3", "2/3", 0.7706], ["O", "2d", "1/3", "2/3", 0.9987], ["O", "6i", 0.175, 0.825, 0.6773]], "relaxed_in": "r²SCAN", "starting_structure": "a calculated one from the Materials Project"}, "ground_state": {"method": "r²SCAN", "program": "dft", "energy_above_hull_meV_per_atom": 0, "magnetic_order": "none"}, "notes_on_the_results": {"notes": ["Without the coupling, neither edge is a threefold level that lies clear of the other bands, so no split-off energy is given."]}, "run_times": {"this_property": ["r²SCAN+SOC single point with band energies (14 atoms, 72 k-points, with a search for the band edges): 84 s on 16 vCPUs (Intel Xeon)."]}}